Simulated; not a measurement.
{"material": "Hg₀.₀₆₂₅Mg₀.₉₃₇₅Te/InSb on InSb(110)", "family": "junctions between semiconductors of different families", "design": {"substrate": "InSb", "face": "110", "first": "Hg0.0625Mg0.9375Te", "second": "InSb"}, "junction": "Hg₀.₀₆₂₅Mg₀.₉₃₇₅Te/InSb on InSb(110)", "substrate": "InSb", "face": "110", "method": "VASP. Each layer is strained to the substrate's lattice and relaxed in r²SCAN+rVV10. Its band edges are HSE06's, plus the shift that spin–orbit coupling gives the valence edge in r²SCAN. A superlattice of the two, relaxed in r²SCAN, lines them up. An alloy's conduction edge is the centre of its lowest unfolded valley. Its valence edge comes from the centre of its cell's three top levels, split again by the standard three-band formula, with its parents' calculated splitting under this strain and the cell's own strength of spin–orbit coupling.", "check_against_measurements": {"summary": "Against 14 measured junctions between families, the barrier for holes missed by 0.38 eV on average and by up to 0.75. Ten have germanium or its tin alloy as one side, six of them from one laboratory, and all ten steps came out too large in size. Only two join a III–V to a II–VI, and both came out about 0.2 eV too small. The other two, with silicon and copper chloride, came out 0.6 eV too small, and silicon-rich layers were left out of these rules after that was seen. Ten were measured on (001), where the offset depends on the interface's make-up, and all were calculated on (110). Barriers for electrons missed by 0.34 on average, their changes were no better than predicting none, and the gaps weren't scored.", "properties": {"barrier for holes": {"bar": "missed, with values 0.38 eV off on average against a bar of 0.34, though its error in a change is 0.17 where predicting no change has 0.49", "least_change_taken_as_resolved": "0.65 eV"}}, "failed": {"barrier for electrons": "an error in a change of 0.34 eV, against a bar of 0.17 and 0.33 for predicting no change"}}, "limits": "The atoms are at rest and the interfaces abrupt. Each layer is taken as coherent and uniform, whether or not it could be grown so. This method's gaps are mostly too small, by up to about 0.3 eV in cubic III–V compounds, 0.5 in cubic II–VI ones and 0.9 in ZnO, so it can close a narrow gap that is really open. Real interfaces between families mix and dope each other, which is left out. Against the centre of the top levels in cells of 256 atoms, in r²SCAN without spin–orbit coupling, an alloy's valence edge was mostly within 0.04 eV, but up to 0.12 too low in alloys of very unlike anions, whose highest, partly localised level lay up to 0.18 above it. The small cell also mixes the valleys, so the conduction edge can lie 0.3 eV above the cell's lowest level, and is then uncertain by about 0.1.", "definition": "A barrier is the step in energy that a carrier meets in passing from the first layer into the second, as the mean of the superlattice's two interfaces. For electrons it is the second layer's conduction edge less the first's, and for holes the first layer's valence edge less the second's.", "barriers_eV": {"HSE06": {"electrons": -1.222, "holes": -1.338}, "HSE06 with spin–orbit coupling": {"electrons": -1.222, "holes": -1.352}}, "alignment_as_calculated": "of type I, with both carriers in the second layer", "first_layer": {"material": "Hg0.0625Mg0.9375Te", "cell": "one special quasirandom structure of 32 atoms", "unstrained_a_by_Vegards_law_A": 6.457, "mean_strain_in_plane_percent": 1.08, "strain_along_growth_axis_percent": -0.93, "mean_tensile_stress_in_plane_GPa": 0.7, "mean_bond_lengths_A": {"Hg–Te": 2.853, "Mg–Te": 2.805}, "band_gap_eV": {"HSE06": 2.868, "HSE06 with spin–orbit coupling": 2.652}, "HSE06_valleys_above_conduction_edge_eV": {"Γ": [0.0], "X": [0.5, 0.5, 0.52], "Δ": [0.65, 0.64, 0.65], "L": [0.79, 0.79, 0.89, 0.89]}, "splitting_of_top_two_valence_bands_from_its_parents_under_this_strain_eV": 0.073, "small_cells_own_highest_level_above_the_valence_edge_eV": 0.006, "structure_before_relaxing": {"cell_A": [[9.231, 0.0, 0.0], [0.0, 13.054, 0.0], [0.0, 0.0, 9.073]], "symbols": ["Hg", "Te", "Mg", "Te", "Mg", "Te", "Mg", "Te", "Mg", "Te", "Mg", "Te", "Mg", "Te", "Mg", "Te", "Mg", "Te", "Mg", "Te", "Mg", "Te", "Mg", "Te", "Mg", "Te", "Mg", "Te", "Mg", "Te", "Mg", "Te"], "positions_A": [[0.0, 0.0, 1.134], [0.0, 1.632, 3.402], [2.308, 3.264, 3.402], [2.308, 4.895, 1.134], [0.0, 0.0, 5.67], [0.0, 1.632, 7.939], [2.308, 3.264, 7.939], [2.308, 4.895, 5.67], [0.0, 6.527, 1.134], [0.0, 8.159, 3.402], [2.308, 9.79, 3.402], [2.308, 11.422, 1.134], [0.0, 6.527, 5.67], [0.0, 8.159, 7.939], [2.308, 9.79, 7.939], [2.308, 11.422, 5.67], [4.615, 0.0, 1.134], [4.615, 1.632, 3.402], [6.923, 3.264, 3.402], [6.923, 4.895, 1.134], [4.615, 0.0, 5.67], [4.615, 1.632, 7.939], [6.923, 3.264, 7.939], [6.923, 4.895, 5.67], [4.615, 6.527, 1.134], [4.615, 8.159, 3.402], [6.923, 9.79, 3.402], [6.923, 11.422, 1.134], [4.615, 6.527, 5.67], [4.615, 8.159, 7.939], [6.923, 9.79, 7.939], [6.923, 11.422, 5.67]]}, "structure_after_relaxing": {"cell_A": [[9.231, 0.0, 0.0], [0.0, 13.054, 0.0], [0.0, 0.0, 9.046]], "symbols": ["Hg", "Te", "Mg", "Te", "Mg", "Te", "Mg", "Te", "Mg", "Te", "Mg", "Te", "Mg", "Te", "Mg", "Te", "Mg", "Te", "Mg", "Te", "Mg", "Te", "Mg", "Te", "Mg", "Te", "Mg", "Te", "Mg", "Te", "Mg", "Te"], "positions_A": [[0.0, -0.015, 1.131], [0.0, 1.667, 3.432], [2.31, 3.255, 3.392], [2.307, 4.907, 1.131], [-0.0, -0.026, 5.655], [0.0, 1.668, 7.877], [2.311, 3.256, 7.916], [2.308, 4.91, 5.654], [-0.0, 6.517, 1.131], [-0.001, 8.171, 3.392], [2.307, 9.776, 3.396], [2.344, 11.408, 1.131], [0.001, 6.517, 5.654], [0.0, 8.171, 7.916], [2.307, 9.776, 7.912], [2.31, 11.432, 5.654], [4.615, -0.002, 1.13], [4.615, 1.645, 3.393], [6.92, 3.255, 3.392], [6.924, 4.907, 1.131], [4.615, -0.01, 5.653], [4.615, 1.645, 7.914], [6.92, 3.256, 7.916], [6.923, 4.91, 5.654], [4.615, 6.516, 1.13], [4.615, 8.168, 3.392], [6.922, 9.776, 3.396], [6.887, 11.408, 1.131], [4.616, 6.516, 5.653], [4.616, 8.168, 7.915], [6.924, 9.776, 7.913], [6.92, 11.432, 5.654]]}}, "second_layer": {"material": "InSb", "cell": "four atoms", "unstrained_a_by_Vegards_law_A": 6.527, "mean_strain_in_plane_percent": 0.0, "strain_along_growth_axis_percent": 0.0, "mean_tensile_stress_in_plane_GPa": 0.0, "mean_bond_lengths_A": {"In–Sb": 2.826}, "band_gap_eV": {"HSE06": 0.308, "HSE06 with spin–orbit coupling": 0.077}, "HSE06_valleys_above_conduction_edge_eV": {"Γ": [-0.0], "L": [0.74, 0.74, 0.74, 0.74], "Δ": [1.42, 1.42, 1.42], "X": [1.55, 1.55, 1.55]}, "r2SCAN_splitting_of_top_two_valence_bands_eV": 0.0, "structure_before_relaxing": {"cell_A": [[4.615, 0.0, 0.0], [0.0, 6.527, 0.0], [0.0, 0.0, 4.615]], "symbols": ["In", "Sb", "In", "Sb"], "positions_A": [[0.0, 0.0, 1.154], [0.0, 1.632, 3.461], [2.308, 3.264, 3.461], [2.308, 4.895, 1.154]]}, "structure_after_relaxing": {"cell_A": [[4.615, 0.0, 0.0], [0.0, 6.527, 0.0], [0.0, 0.0, 4.615]], "symbols": ["In", "Sb", "In", "Sb"], "positions_A": [[0.0, 0.0, 1.154], [0.0, 1.632, 3.461], [2.308, 3.264, 3.461], [2.308, 4.895, 1.154]]}}, "superlattice_before_relaxing": {"cell_A": [[9.231, 0.0, 0.0], [0.0, 13.054, 0.0], [0.0, 0.0, 36.554]], "symbols": ["Hg", "Te", "Mg", "Te", "Mg", "Te", "Mg", "Te", "Mg", "Te", "Mg", "Te", "Mg", "Te", "Mg", "Te", "Mg", "Te", "Mg", "Te", "Mg", "Te", "Mg", "Te", "Mg", "Te", "Mg", "Te", "Mg", "Te", "Mg", "Te", "Hg", "Te", "Mg", "Te", "Mg", "Te", "Mg", "Te", "Mg", "Te", "Mg", "Te", "Mg", "Te", "Mg", "Te", "Mg", "Te", "Mg", "Te", "Mg", "Te", "Mg", "Te", "Mg", "Te", "Mg", "Te", "Mg", "Te", "Mg", "Te", "In", "Sb", "In", "Sb", "In", "Sb", "In", "Sb", "In", "Sb", "In", "Sb", "In", "Sb", "In", "Sb", "In", "Sb", "In", "Sb", "In", "Sb", "In", "Sb", "In", "Sb", "In", "Sb", "In", "Sb", "In", "Sb", "In", "Sb", "In", "Sb", "In", "Sb", "In", "Sb", "In", "Sb", "In", "Sb", "In", "Sb", "In", "Sb", "In", "Sb", "In", "Sb", "In", "Sb", "In", "Sb", "In", "Sb", "In", "Sb", "In", "Sb", "In", "Sb"], "positions_A": [[0.0, 13.039, 1.131], [0.0, 1.667, 3.432], [2.31, 3.255, 3.392], [2.307, 4.907, 1.131], [9.23, 13.028, 5.655], [0.0, 1.668, 7.877], [2.311, 3.256, 7.916], [2.308, 4.91, 5.654], [9.231, 6.517, 1.131], [9.23, 8.171, 3.392], [2.307, 9.776, 3.396], [2.344, 11.408, 1.131], [0.001, 6.517, 5.654], [0.0, 8.171, 7.916], [2.307, 9.776, 7.912], [2.31, 11.432, 5.654], [4.615, 13.052, 1.13], [4.615, 1.645, 3.393], [6.92, 3.255, 3.392], [6.924, 4.907, 1.131], [4.615, 13.044, 5.653], [4.615, 1.645, 7.914], [6.92, 3.256, 7.916], [6.923, 4.91, 5.654], [4.615, 6.516, 1.13], [4.615, 8.168, 3.392], [6.922, 9.776, 3.396], [6.887, 11.408, 1.131], [4.616, 6.516, 5.653], [4.616, 8.168, 7.915], [6.924, 9.776, 7.913], [6.92, 11.432, 5.654], [0.0, 13.039, 10.177], [0.0, 1.667, 12.478], [2.31, 3.255, 12.438], [2.307, 4.907, 10.177], [9.23, 13.028, 14.701], [0.0, 1.668, 16.923], [2.311, 3.256, 16.963], [2.308, 4.91, 14.7], [9.231, 6.517, 10.177], [9.23, 8.171, 12.438], [2.307, 9.776, 12.442], [2.344, 11.408, 10.177], [0.001, 6.517, 14.7], [0.0, 8.171, 16.962], [2.307, 9.776, 16.958], [2.31, 11.432, 14.7], [4.615, 13.052, 10.176], [4.615, 1.645, 12.439], [6.92, 3.255, 12.438], [6.924, 4.907, 10.177], [4.615, 13.044, 14.7], [4.615, 1.645, 16.96], [6.92, 3.256, 16.963], [6.923, 4.91, 14.7], [4.615, 6.516, 10.177], [4.615, 8.168, 12.438], [6.922, 9.776, 12.442], [6.887, 11.408, 10.178], [4.616, 6.516, 14.7], [4.616, 8.168, 16.961], [6.924, 9.776, 16.959], [6.92, 11.432, 14.701], [0.0, 0.0, 19.246], [0.0, 1.632, 21.554], [2.308, 3.264, 21.554], [2.308, 4.895, 19.246], [0.0, 0.0, 23.862], [0.0, 1.632, 26.169], [2.308, 3.264, 26.169], [2.308, 4.895, 23.862], [0.0, 0.0, 28.477], [0.0, 1.632, 30.785], [2.308, 3.264, 30.785], [2.308, 4.895, 28.477], [0.0, 0.0, 33.092], [0.0, 1.632, 35.4], [2.308, 3.264, 35.4], [2.308, 4.895, 33.092], [0.0, 6.527, 19.246], [0.0, 8.159, 21.554], [2.308, 9.79, 21.554], [2.308, 11.422, 19.246], [0.0, 6.527, 23.862], [0.0, 8.159, 26.169], [2.308, 9.79, 26.169], [2.308, 11.422, 23.862], [0.0, 6.527, 28.477], [0.0, 8.159, 30.785], [2.308, 9.79, 30.785], [2.308, 11.422, 28.477], [0.0, 6.527, 33.092], [0.0, 8.159, 35.4], [2.308, 9.79, 35.4], [2.308, 11.422, 33.092], [4.615, 0.0, 19.246], [4.615, 1.632, 21.554], [6.923, 3.264, 21.554], [6.923, 4.895, 19.246], [4.615, 0.0, 23.862], [4.615, 1.632, 26.169], [6.923, 3.264, 26.169], [6.923, 4.895, 23.862], [4.615, 0.0, 28.477], [4.615, 1.632, 30.785], [6.923, 3.264, 30.785], [6.923, 4.895, 28.477], [4.615, 0.0, 33.092], [4.615, 1.632, 35.4], [6.923, 3.264, 35.4], [6.923, 4.895, 33.092], [4.615, 6.527, 19.246], [4.615, 8.159, 21.554], [6.923, 9.79, 21.554], [6.923, 11.422, 19.246], [4.615, 6.527, 23.862], [4.615, 8.159, 26.169], [6.923, 9.79, 26.169], [6.923, 11.422, 23.862], [4.615, 6.527, 28.477], [4.615, 8.159, 30.785], [6.923, 9.79, 30.785], [6.923, 11.422, 28.477], [4.615, 6.527, 33.092], [4.615, 8.159, 35.4], [6.923, 9.79, 35.4], [6.923, 11.422, 33.092]]}, "superlattice_after_relaxing": {"cell_A": [[9.231, 0.0, 0.0], [0.0, 13.054, 0.0], [0.0, 0.0, 36.554]], "symbols": ["Hg", "Te", "Mg", "Te", "Mg", "Te", "Mg", "Te", "Mg", "Te", "Mg", "Te", "Mg", "Te", "Mg", "Te", "Mg", "Te", "Mg", "Te", "Mg", "Te", "Mg", "Te", "Mg", "Te", "Mg", "Te", "Mg", "Te", "Mg", "Te", "Hg", "Te", "Mg", "Te", "Mg", "Te", "Mg", "Te", "Mg", "Te", "Mg", "Te", "Mg", "Te", "Mg", "Te", "Mg", "Te", "Mg", "Te", "Mg", "Te", "Mg", "Te", "Mg", "Te", "Mg", "Te", "Mg", "Te", "Mg", "Te", "In", "Sb", "In", "Sb", "In", "Sb", "In", "Sb", "In", "Sb", "In", "Sb", "In", "Sb", "In", "Sb", "In", "Sb", "In", "Sb", "In", "Sb", "In", "Sb", "In", "Sb", "In", "Sb", "In", "Sb", "In", "Sb", "In", "Sb", "In", "Sb", "In", "Sb", "In", "Sb", "In", "Sb", "In", "Sb", "In", "Sb", "In", "Sb", "In", "Sb", "In", "Sb", "In", "Sb", "In", "Sb", "In", "Sb", "In", "Sb", "In", "Sb", "In", "Sb"], "positions_A": [[-0.0, 13.138, 0.985], [-0.0, 1.587, 3.467], [2.305, 3.154, 3.428], [2.31, 4.852, 1.184], [9.231, 12.946, 5.671], [-0.0, 1.603, 7.882], [2.316, 3.186, 7.915], [2.312, 4.843, 5.662], [9.231, 6.464, 1.17], [9.231, 8.091, 3.442], [2.3, 9.69, 3.413], [2.309, 11.372, 1.174], [-0.0, 6.433, 5.689], [-0.0, 8.1, 7.933], [2.306, 9.699, 7.905], [2.311, 11.359, 5.659], [4.615, 12.969, 1.186], [4.615, 1.569, 3.441], [6.926, 3.154, 3.428], [6.921, 4.852, 1.184], [4.615, 12.962, 5.685], [4.615, 1.578, 7.928], [6.915, 3.186, 7.915], [6.918, 4.843, 5.662], [4.615, 6.469, 1.177], [4.615, 8.104, 3.442], [6.93, 9.69, 3.413], [6.922, 11.372, 1.174], [4.615, 6.443, 5.686], [4.615, 8.1, 7.934], [6.924, 9.699, 7.905], [6.92, 11.359, 5.659], [0.0, 12.972, 10.182], [0.0, 1.604, 12.489], [2.316, 3.182, 12.413], [2.308, 4.841, 10.168], [9.231, 12.941, 14.692], [0.0, 1.585, 16.93], [2.308, 3.196, 16.928], [2.309, 4.836, 14.664], [9.231, 6.442, 10.183], [9.231, 8.095, 12.441], [2.307, 9.692, 12.422], [2.348, 11.335, 10.169], [0.0, 6.424, 14.685], [0.0, 8.115, 16.927], [2.308, 9.725, 16.93], [2.309, 11.359, 14.66], [4.615, 12.987, 10.182], [4.615, 1.575, 12.442], [6.914, 3.182, 12.413], [6.922, 4.841, 10.168], [4.615, 12.951, 14.683], [4.615, 1.586, 16.926], [6.923, 3.196, 16.928], [6.922, 4.836, 14.664], [4.615, 6.444, 10.184], [4.615, 8.092, 12.445], [6.924, 9.692, 12.422], [6.882, 11.335, 10.169], [4.615, 6.425, 14.69], [4.615, 8.116, 16.93], [6.923, 9.725, 16.93], [6.921, 11.359, 14.66], [-0.0, -0.026, 19.35], [0.0, 1.736, 21.548], [2.308, 3.379, 21.52], [2.308, 4.9, 19.152], [0.0, 0.086, 23.847], [0.0, 1.717, 26.158], [2.308, 3.349, 26.166], [2.308, 4.978, 23.854], [0.0, 0.085, 28.465], [-0.0, 1.714, 30.776], [2.308, 3.35, 30.792], [2.307, 4.979, 28.479], [-0.0, 0.07, 33.076], [-0.0, 1.727, 35.36], [2.359, 3.275, 35.308], [2.311, 5.008, 33.088], [0.0, 6.5, 19.349], [-0.0, 8.261, 21.549], [2.308, 9.905, 21.521], [2.307, 11.428, 19.154], [0.0, 6.614, 23.851], [0.0, 8.242, 26.166], [2.308, 9.875, 26.167], [2.308, 11.504, 23.854], [-0.0, 6.614, 28.48], [-0.0, 8.242, 30.794], [2.308, 9.879, 30.795], [2.307, 11.505, 28.48], [-0.0, 6.65, 33.134], [-0.0, 8.167, 35.501], [2.311, 9.766, 35.328], [2.319, 11.511, 33.109], [4.615, -0.027, 19.349], [4.615, 1.735, 21.549], [6.923, 3.379, 21.52], [6.923, 4.9, 19.152], [4.615, 0.087, 23.85], [4.615, 1.715, 26.165], [6.923, 3.349, 26.165], [6.923, 4.978, 23.854], [4.615, 0.084, 28.476], [4.615, 1.714, 30.79], [6.922, 3.35, 30.792], [6.924, 4.978, 28.479], [4.615, 0.118, 33.122], [4.615, 1.617, 35.507], [6.871, 3.275, 35.308], [6.919, 5.008, 33.088], [4.615, 6.499, 19.35], [4.615, 8.261, 21.549], [6.923, 9.905, 21.521], [6.923, 11.428, 19.154], [4.615, 6.614, 23.85], [4.615, 8.241, 26.164], [6.923, 9.875, 26.167], [6.923, 11.504, 23.854], [4.615, 6.612, 28.476], [4.615, 8.246, 30.783], [6.923, 9.879, 30.795], [6.924, 11.505, 28.48], [4.615, 6.656, 33.119], [4.615, 8.157, 35.496], [6.92, 9.766, 35.328], [6.912, 11.511, 33.109]]}, "run_times": ["r²SCAN+rVV10 relaxation of a strained layer in VASP, 2 runs (4 to 32 atoms): 134 to 5,766 s each on 16 vCPUs (AMD EPYC).", "r²SCAN and HSE06 levels of a strained layer in VASP, 2 runs (4 to 32 atoms): 279 to 2,280 s each on 16 vCPUs (AMD EPYC).", "r²SCAN levels of a strained layer, without and with spin–orbit coupling, in VASP, 2 runs (4 to 32 atoms): 91 to 1,269 s each on 16 vCPUs (AMD EPYC).", "r²SCAN relaxation of the superlattice in VASP (128 atoms): 4,087 s on 60 vCPUs (AMD EPYC)."]}